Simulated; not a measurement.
{"formula": "CaLa2NpN4", "space_group": "Fmm2", "property": "orbital make-up of the electronic states", "method": {"name": "r²SCAN, with Löwdin's projections of the states", "program": "our DFT code", "known_error": "In our tests on 61 crystals, our DFT code and VASP agreed within 0.05 eV on a centre and 1 point on a share nine times in ten, but another choice of orbitals often changes a share by 10 to 60% of itself, and typically moves a centre by 0.1 eV, or by 0.3 for an early metal's d and 0.7 for a metal's p."}, "notes": ["Our DFT code projects the states on free atoms' orbitals, made orthogonal by Löwdin's method, and our own script averages over energy, so counts and shares are approximate.", "A shell's centre is the mean energy of the middle 80% of its filled states, over all its element's atoms, and its marks are the means around their 10% and 90% points. Its count includes its share of the bonds, so a formally empty shell has one too.", "What a shell has below the lowest energy that is counted, as in the 2s bands of N, O and F, is left out, so its count can be short.", "Energies are from the valence-band top, and states are counted down to −12 eV. A shell may have gaps between its marks, so its centre is a mean and needn't be a level. Weight in a distant band can pull a mark far out, and the centre too.", "In reality the 5f states of Np are much changed by spin–orbit coupling and by correlation, which are left out, so their figures are only a rough guide.", "The shares of the highest filled and the lowest empty state are means over any states that are degenerate with them. Those within 0.3 eV can differ, since a flatter band nearby can outweigh that state.", "The rest of the states lies in shells that aren't named, such as most elements' outer s, or in no orbital, as between the atoms. Most metals' empty p shells aren't projected on, so their neighbours' counts and shares take in part of that weight.", "The empty d shell of Ca is projected on for the shares, and not for the counts.", "The d shells of Ca, La and Np are wide enough to take in part of the neighbours' states, so their weight in the filled states can be too high.", "The f shell of La is empty in the free atom, so its count is mixed in from other states, and its weight in the filled states depends much on the projection.", "The remaining notes are on the crystal's structure and ground state.", "A partly filled 5f shell has several states in r²SCAN, and a calculation can end in one that is up to 0.1 eV per atom above the lowest, with another gap and another ranking of the magnetic orders.", "The ground state's moments on neptunium are the spins alone, without the orbital moments that spin–orbit coupling brings. The real moments on neptunium, and their order, may be quite different, or they may vanish.", "r²SCAN puts the filled 5f levels of neptunium too high and the empty ones too low, so the real gap may be much wider than r²SCAN's.", "With spin–orbit coupling a gap in r²SCAN is usually too narrow, so it needn't be nearer the real one than the gap without.", "r²SCAN can choose the wrong magnetic order, or give one to a crystal that really has none."], "caution": "The crystal's structure or ground state is in some doubt; see the notes after the results.", "structure": {"cell": {"a": 7.302, "b": 10.283, "c": 7.306}, "sites": [["Ca", "4a", 0, 0, 0], ["La", "8b", 0.25, 0.25, 0.2445], ["Np", "4a", 0, 0, 0.4864], ["N", "8c", 0, 0.2211, 0.4991], ["N", "8d", 0.2339, 0, 0.2812]], "relaxed_in": "r²SCAN", "starting_structure": "a calculated one from the Alexandria database"}, "values": {"filled_shells": {"La 5d": {"electrons_per_atom": 1.4, "centre_eV": -2.72, "lower_mark_eV": -3.8, "upper_mark_eV": -1.3}, "La 4f": {"electrons_per_atom": 0.2, "centre_eV": -2.23, "lower_mark_eV": -3.4, "upper_mark_eV": -1.0}, "Np 6d": {"electrons_per_atom": 1.8, "centre_eV": -2.85, "lower_mark_eV": -3.8, "upper_mark_eV": -1.6}, "Np 5f": {"electrons_per_atom": 3.8, "centre_eV": -1.03, "lower_mark_eV": -2.6, "upper_mark_eV": -0.2}, "N 2p": {"electrons_per_atom": 4.0, "centre_eV": -2.48, "lower_mark_eV": -3.6, "upper_mark_eV": -1.5}}, "shares_within_0.3_eV_of_the_valence_band_top_percent": {"Np 5f": 68, "N 2p": 18, "La 5d": 4, "Np 6d": 3, "Ca 3d": 3, "La 4f": 2, "the rest": 2}, "shares_within_0.3_eV_of_the_conduction_band_bottom_percent": {"La 5d": 67, "Np 5f": 12, "Ca 3d": 7, "Np 6d": 6, "N 2p": 6, "La 4f": 1, "the rest": 1}, "shares_of_the_highest_filled_state_percent": {"Np 5f": 64, "N 2p": 22, "Np 6d": 5, "La 5d": 4, "La 4f": 3, "Ca 3d": 2, "the rest": 2}, "shares_of_the_lowest_empty_state_percent": {"La 5d": 68, "N 2p": 11, "Np 6d": 8, "Ca 3d": 6, "Np 5f": 5, "La 4f": 1, "the rest": 1}, "other_spins_edge_below_the_valence_band_top_eV": 0.96, "other_spins_edge_above_the_conduction_band_bottom_eV": 0.22, "top_and_bottom_have_opposite_spins": true}, "ground_state": {"method": "r²SCAN", "program": "our DFT code", "energy_above_hull_meV_per_atom": 40, "magnetic_order": "ferromagnetic", "kind_of_order_is_decided_in_this_method": false}, "notes_on_the_results": {"notes": ["The remaining notes are on the crystal's structure and ground state.", "The magnetic order is undecided, since an order that lay near or below parallel spins in rougher runs has no final run on this structure.", "A distortion to a lower symmetry shifts atoms by up to 0.04 Å, which is averaged out in the structure that is given."]}, "run_times": {"this_property": ["Our DFT code, r²SCAN single point with density of states, 2 runs (16 atoms, 140 k-points, 720-point k-mesh for the density of states, spin-polarised): 9.7 to 10 min each on 16 vCPUs (Intel Xeon).", "Of these, the runs added for the analysis of the shells (methods run: r²SCAN) used 2.6 vCPU-hours.", "Of these, the runs added for the analysis of the band edges (methods run: r²SCAN) used 2.7 vCPU-hours.", "A calculation may also rest on runs that weren't added for it."]}}